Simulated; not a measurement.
{"formula": "GdCu2Si2", "space_group": "I4/mmm", "property": "surface energy and work function", "of": {"face": "(0 0 1)", "termination": "half a plane of Gd, with Si at 1.18 Å beneath it as cut"}, "method": {"name": "r²SCAN on a slab", "program": "dft", "known_error": "In our r²SCAN tests on four faces of Fe and Ni, work functions were 0.25 to 1.0 eV too low, and Fe's mean surface energy matched measurement; other magnets' are untested."}, "notes": ["The slab was started in the crystal's magnetic order, and no other was tried at the face.", "The surface stress is rough: in our test on one face of a metal, it went from 0.8 to 1.9 N/m with the mesh and the thickness.", "The moments are sizes, for each element's outermost atoms, however deep those lie. Each is within a sphere whose radius is about 0.4 of its atom's shortest bond, so a change in that bond at the face changes the value by that alone.", "The cut leaves half of one plane on each side, and a face that ends in a whole plane can have very different values.", "The cut breaks 25.1 Gd–Cu (3.18 Å), 25.1 Gd–Si (3.06 Å) and 6.3 Si–Si (2.36 Å) bonds per nm², for the two new faces together.", "The slab is bare and stoichiometric. A learned potential (PET-OMat, with Tb for Gd) chose its cut and starting positions, from which r²SCAN relaxed it. A reconstruction may have been missed, and no other thickness was tried.", "The remaining notes are on the crystal's structure and ground state.", "r²SCAN can choose the wrong magnetic order in a metal."], "values": {"surface_energy_J_per_m2": 1.94, "work_function_eV": 2.99, "tensile_surface_stress_averaged_over_directions_N_per_m": 0.5, "outer_atoms_move_out_from_slab_middle_A": {"Gd": -0.34}, "moment_within_spheres_of_topmost_atoms_μB": {"Gd": 7.1}, "their_moment_within_spheres_in_the_crystal_μB": {"Gd": 7.08}}, "structure": {"cell": {"a": 3.991, "c": 9.901}, "sites": [["Gd", "2a", 0, 0, 0], ["Cu", "4d", 0, 0.5, 0.25], ["Si", "4e", 0, 0, 0.3807]], "relaxed_in": "r²SCAN", "starting_structure": "a calculated one from the Materials Project", "slab": {"atoms": 30, "thickness_A": 14.9, "surface_cell": {"a": 3.99, "b": 7.98, "gamma": 90.0}}}, "ground_state": {"method": "r²SCAN", "program": "dft", "energy_above_hull_meV_per_atom": 0, "magnetic_order": "antiferromagnetic"}, "notes_on_the_results": {"notes": ["Another cut of this face gives 1.99 J/m², as the mean of its two sides."]}, "run_times": {"this_property": ["The learned potential PET-OMat, first guess at the structure, which DFT may not use (10 atoms): 7 s on 4 vCPUs (AMD EPYC).", "The learned potential PET-OMat, screening and relaxations of candidate slabs, 4 runs: from 32 s (at most 96 atoms, 1 face) to 99 s (at most 96 atoms, 12 faces) on 16 vCPUs, summing to 4.1 min.", "r²SCAN relaxation in a fixed cell, 5 runs (spin-polarised, cell with vacuum): from 33 s (30 atoms, 50 k-points, 4 steps) to 3.4 min (30 atoms, 50 k-points, 5 steps) on 16 vCPUs, summing to 11 min.", "r²SCAN single point, 9 runs (spin-polarised): from 33 s (10 atoms, 1,372 k-points) to 5.2 min (40 atoms, 84 k-points, cell with vacuum) on 16 vCPUs, summing to 21 min.", "Together these used 9.6 vCPU-hours.", "These runs were for 5 cuts of its faces together."]}}